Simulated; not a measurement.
{"formula": "Sc2(SO4)3", "space_group": "R-3c", "property": "infrared spectrum", "method": {"name": "r²SCAN, from the harmonic vibrations at Γ and the Born charges", "program": "dft", "known_error": "In our tests of r²SCAN on 200 measured infrared and Raman lines of 41 crystals, half of the frequencies were within 1.6% and nine in ten within 7%, soft ones worst, but no intensity was compared with a measurement."}, "notes": ["By symmetry, the optical modes are 8A1g + 17Eg, seen in Raman spectra alone; 8A2u + 16Eu, seen in infrared spectra alone; and 8A1u + 9A2g, seen in neither.", "Only a few kinds of bond are examined in naming a mode's motion, so it may also stretch others.", "The lines are at their harmonic, transverse frequencies, and a negative one is imaginary. Stability away from Γ wasn't calculated. Intensities are areas, averaged over directions and for a mole of the formula as it's written. A relative one has the largest as 100, and is null where symmetry forbids the line. Brackets give the direction of the field that is absorbed. Only the main shares of the kinetic energy are given.", "The remaining notes are on the crystal's structure and ground state.", "The gap in r²SCAN is typically 20 to 30% too narrow, by our tests."], "caution": "Some of these results are doubtful; see the notes after them.", "values": {"infrared_active_lines": 24, "strongest_line_cm-1": null, "as_calculated_for_the_unstable_structure": {"strongest_line_cm-1": 1112, "its_intensity_km_per_mol": 8692, "total_intensity_km_per_mol": 18504, "highest_polar_longitudinal_frequency_cm-1": 1292, "lines": [{"frequency_cm-1": -34, "symmetry": "A2g", "relative_intensity": null, "raman_active": false, "kinetic_energy": "O 99%", "motion": "turns SO₄ groups"}, {"frequency_cm-1": 12, "symmetry": "Eg", "relative_intensity": null, "raman_active": true, "kinetic_energy": "O 94%", "motion": "turns SO₄ groups"}, {"frequency_cm-1": 75, "symmetry": "Eu (⊥ c)", "relative_intensity": 0, "raman_active": false, "kinetic_energy": "O 89%", "motion": "turns SO₄ groups"}, {"frequency_cm-1": 93, "symmetry": "Eg", "relative_intensity": null, "raman_active": true, "kinetic_energy": "O 92%", "motion": "turns SO₄ groups"}, {"frequency_cm-1": 101, "symmetry": "A1g", "relative_intensity": null, "raman_active": true, "kinetic_energy": "O 90%", "motion": "turns SO₄ groups"}, {"frequency_cm-1": 109, "symmetry": "A2u (∥ c)", "relative_intensity": 0, "raman_active": false, "kinetic_energy": "O 100%", "motion": "turns SO₄ groups"}, {"frequency_cm-1": 109, "symmetry": "Eg", "relative_intensity": null, "raman_active": true, "kinetic_energy": "O 68%, S 26%", "motion": "shifts SO₄ groups"}, {"frequency_cm-1": 121, "symmetry": "A2g", "relative_intensity": null, "raman_active": false, "kinetic_energy": "O 58%, S 32%", "motion": "shifts SO₄ groups"}, {"frequency_cm-1": 123, "symmetry": "A1u", "relative_intensity": null, "raman_active": false, "kinetic_energy": "O 90%", "motion": "turns SO₄ groups"}, {"frequency_cm-1": 128, "symmetry": "A2u (∥ c)", "relative_intensity": 0, "raman_active": false, "kinetic_energy": "O 66%, S 29%", "motion": "shifts SO₄ groups"}, {"frequency_cm-1": 138, "symmetry": "A1g", "relative_intensity": null, "raman_active": true, "kinetic_energy": "O 45%, Sc 28%, S 27%", "motion": "shifts SO₄ groups"}, {"frequency_cm-1": 143, "symmetry": "Eu (⊥ c)", "relative_intensity": 0, "raman_active": false, "kinetic_energy": "O 78%"}, {"frequency_cm-1": 145, "symmetry": "Eg", "relative_intensity": null, "raman_active": true, "kinetic_energy": "O 61%, Sc 23%, S 16%"}, {"frequency_cm-1": 151, "symmetry": "Eg", "relative_intensity": null, "raman_active": true, "kinetic_energy": "O 69%, S 16%, Sc 15%"}, {"frequency_cm-1": 158, "symmetry": "Eu (⊥ c)", "relative_intensity": 0, "raman_active": false, "kinetic_energy": "O 79%"}, {"frequency_cm-1": 162, "symmetry": "A2g", "relative_intensity": null, "raman_active": false, "kinetic_energy": "O 90%", "motion": "turns SO₄ groups"}, {"frequency_cm-1": 184, "symmetry": "Eu (⊥ c)", "relative_intensity": 0, "raman_active": false, "kinetic_energy": "O 92%", "motion": "turns SO₄ groups"}, {"frequency_cm-1": 197, "symmetry": "A2u (∥ c)", "relative_intensity": 1, "raman_active": false, "kinetic_energy": "O 88%", "motion": "turns SO₄ groups"}, {"frequency_cm-1": 227, "symmetry": "Eg", "relative_intensity": null, "raman_active": true, "kinetic_energy": "O 83%, S 15%", "motion": "shifts SO₄ groups"}, {"frequency_cm-1": 230, "symmetry": "Eu (⊥ c)", "relative_intensity": 0, "raman_active": false, "kinetic_energy": "O 80%, S 16%", "motion": "shifts SO₄ groups"}, {"frequency_cm-1": 245, "symmetry": "A2g", "relative_intensity": null, "raman_active": false, "kinetic_energy": "Sc 80%, O 19%"}, {"frequency_cm-1": 260, "symmetry": "A1u", "relative_intensity": null, "raman_active": false, "kinetic_energy": "O 77%, S 21%", "motion": "shifts SO₄ groups"}, {"frequency_cm-1": 271, "symmetry": "Eu (⊥ c)", "relative_intensity": 0, "raman_active": false, "kinetic_energy": "Sc 78%, O 21%"}, {"frequency_cm-1": 300, "symmetry": "A1g", "relative_intensity": null, "raman_active": true, "kinetic_energy": "Sc 54%, O 44%", "motion": "stretches Sc–O"}, {"frequency_cm-1": 301, "symmetry": "A2g", "relative_intensity": null, "raman_active": false, "kinetic_energy": "O 77%, S 21%", "motion": "shifts SO₄ groups"}, {"frequency_cm-1": 305, "symmetry": "Eu (⊥ c)", "relative_intensity": 37, "raman_active": false, "kinetic_energy": "Sc 59%, O 39%", "motion": "stretches Sc–O"}, {"frequency_cm-1": 309, "symmetry": "A2u (∥ c)", "relative_intensity": 17, "raman_active": false, "kinetic_energy": "Sc 54%, O 45%", "motion": "stretches Sc–O"}, {"frequency_cm-1": 317, "symmetry": "Eg", "relative_intensity": null, "raman_active": true, "kinetic_energy": "Sc 51%, O 45%", "motion": "stretches Sc–O"}, {"frequency_cm-1": 319, "symmetry": "Eg", "relative_intensity": null, "raman_active": true, "kinetic_energy": "Sc 82%, O 17%"}, {"frequency_cm-1": 329, "symmetry": "A1u", "relative_intensity": null, "raman_active": false, "kinetic_energy": "Sc 78%, O 21%"}, {"frequency_cm-1": 415, "symmetry": "Eu (⊥ c)", "relative_intensity": 1, "raman_active": false, "kinetic_energy": "O 99%", "motion": "bends SO₄ groups"}, {"frequency_cm-1": 435, "symmetry": "Eg", "relative_intensity": null, "raman_active": true, "kinetic_energy": "O 97%", "motion": "bends SO₄ groups"}, {"frequency_cm-1": 439, "symmetry": "Eu (⊥ c)", "relative_intensity": 0, "raman_active": false, "kinetic_energy": "O 98%", "motion": "bends SO₄ groups"}, {"frequency_cm-1": 440, "symmetry": "A1g", "relative_intensity": null, "raman_active": true, "kinetic_energy": "O 99%", "motion": "bends SO₄ groups"}, {"frequency_cm-1": 441, "symmetry": "A1u", "relative_intensity": null, "raman_active": false, "kinetic_energy": "O 97%", "motion": "bends SO₄ groups"}, {"frequency_cm-1": 444, "symmetry": "A1g", "relative_intensity": null, "raman_active": true, "kinetic_energy": "O 99%", "motion": "bends SO₄ groups"}, {"frequency_cm-1": 452, "symmetry": "Eg", "relative_intensity": null, "raman_active": true, "kinetic_energy": "O 97%", "motion": "bends SO₄ groups"}, {"frequency_cm-1": 455, "symmetry": "A1u", "relative_intensity": null, "raman_active": false, "kinetic_energy": "O 85%", "motion": "bends SO₄ groups"}, {"frequency_cm-1": 593, "symmetry": "Eu (⊥ c)", "relative_intensity": 0, "raman_active": false, "kinetic_energy": "O 65%, S 34%", "motion": "bends SO₄ groups"}, {"frequency_cm-1": 597, "symmetry": "Eg", "relative_intensity": null, "raman_active": true, "kinetic_energy": "O 67%, S 33%", "motion": "bends SO₄ groups"}, {"frequency_cm-1": 600, "symmetry": "A2u (∥ c)", "relative_intensity": 0, "raman_active": false, "kinetic_energy": "O 62%, S 32%", "motion": "bends SO₄ groups"}, {"frequency_cm-1": 602, "symmetry": "A2g", "relative_intensity": null, "raman_active": false, "kinetic_energy": "O 68%, S 31%", "motion": "bends SO₄ groups"}, {"frequency_cm-1": 612, "symmetry": "Eu (⊥ c)", "relative_intensity": 0, "raman_active": false, "kinetic_energy": "O 64%, S 30%", "motion": "bends SO₄ groups"}, {"frequency_cm-1": 612, "symmetry": "A1u", "relative_intensity": null, "raman_active": false, "kinetic_energy": "O 70%, S 30%", "motion": "bends SO₄ groups"}, {"frequency_cm-1": 619, "symmetry": "Eg", "relative_intensity": null, "raman_active": true, "kinetic_energy": "O 69%, S 26%", "motion": "bends SO₄ groups"}, {"frequency_cm-1": 622, "symmetry": "A1g", "relative_intensity": null, "raman_active": true, "kinetic_energy": "O 68%, S 26%", "motion": "bends SO₄ groups"}, {"frequency_cm-1": 652, "symmetry": "A2u (∥ c)", "relative_intensity": 2, "raman_active": false, "kinetic_energy": "O 68%, S 32%", "motion": "bends SO₄ groups"}, {"frequency_cm-1": 654, "symmetry": "Eg", "relative_intensity": null, "raman_active": true, "kinetic_energy": "O 70%, S 28%", "motion": "bends SO₄ groups"}, {"frequency_cm-1": 669, "symmetry": "Eu (⊥ c)", "relative_intensity": 0, "raman_active": false, "kinetic_energy": "O 71%, S 25%", "motion": "bends SO₄ groups"}, {"frequency_cm-1": 675, "symmetry": "A2g", "relative_intensity": null, "raman_active": false, "kinetic_energy": "O 71%, S 23%", "motion": "bends SO₄ groups"}, {"frequency_cm-1": 1085, "symmetry": "Eu (⊥ c)", "relative_intensity": 1, "raman_active": false, "kinetic_energy": "O 99%", "motion": "stretches S–O symmetrically"}, {"frequency_cm-1": 1086, "symmetry": "Eg", "relative_intensity": null, "raman_active": true, "kinetic_energy": "O 96%", "motion": "stretches S–O"}, {"frequency_cm-1": 1090, "symmetry": "A1u", "relative_intensity": null, "raman_active": false, "kinetic_energy": "O 99%", "motion": "stretches S–O symmetrically"}, {"frequency_cm-1": 1099, "symmetry": "A1g", "relative_intensity": null, "raman_active": true, "kinetic_energy": "O 98%", "motion": "stretches S–O symmetrically"}, {"frequency_cm-1": 1099, "symmetry": "Eu (⊥ c)", "relative_intensity": 0, "raman_active": false, "kinetic_energy": "O 60%, S 40%", "motion": "stretches S–O antisymmetrically"}, {"frequency_cm-1": 1102, "symmetry": "Eg", "relative_intensity": null, "raman_active": true, "kinetic_energy": "O 59%, S 41%", "motion": "stretches S–O antisymmetrically"}, {"frequency_cm-1": 1111, "symmetry": "A2u (∥ c)", "relative_intensity": 44, "raman_active": false, "kinetic_energy": "O 57%, S 43%", "motion": "stretches S–O antisymmetrically"}, {"frequency_cm-1": 1112, "symmetry": "Eu (⊥ c)", "relative_intensity": 100, "raman_active": false, "kinetic_energy": "O 57%, S 43%", "motion": "stretches S–O antisymmetrically"}, {"frequency_cm-1": 1113, "symmetry": "Eg", "relative_intensity": null, "raman_active": true, "kinetic_energy": "O 62%, S 38%", "motion": "stretches S–O antisymmetrically"}, {"frequency_cm-1": 1125, "symmetry": "Eg", "relative_intensity": null, "raman_active": true, "kinetic_energy": "O 55%, S 44%", "motion": "stretches S–O antisymmetrically"}, {"frequency_cm-1": 1127, "symmetry": "A1g", "relative_intensity": null, "raman_active": true, "kinetic_energy": "O 58%, S 42%", "motion": "stretches S–O antisymmetrically"}, {"frequency_cm-1": 1129, "symmetry": "Eu (⊥ c)", "relative_intensity": 5, "raman_active": false, "kinetic_energy": "O 57%, S 42%", "motion": "stretches S–O antisymmetrically"}, {"frequency_cm-1": 1134, "symmetry": "A2g", "relative_intensity": null, "raman_active": false, "kinetic_energy": "O 57%, S 42%", "motion": "stretches S–O antisymmetrically"}, {"frequency_cm-1": 1260, "symmetry": "A2u (∥ c)", "relative_intensity": 3, "raman_active": false, "kinetic_energy": "O 63%, S 37%", "motion": "stretches S–O antisymmetrically"}, {"frequency_cm-1": 1279, "symmetry": "A1u", "relative_intensity": null, "raman_active": false, "kinetic_energy": "O 61%, S 39%", "motion": "stretches S–O antisymmetrically"}, {"frequency_cm-1": 1283, "symmetry": "A2g", "relative_intensity": null, "raman_active": false, "kinetic_energy": "O 60%, S 40%", "motion": "stretches S–O antisymmetrically"}]}}, "structure": {"cell": {"a": 8.791, "c": 22.628}, "sites": [["Sc", "12c", 0, 0, 0.1438], ["S", "18e", 0.2865, 0, 0.25], ["O", "36f", 0.0284, 0.206, 0.9084], ["O", "36f", 0.0286, 0.2055, 0.1974]], "relaxed_in": "r²SCAN", "starting_structure": "a measured one from the Crystallography Open Database"}, "ground_state": {"method": "r²SCAN", "program": "dft", "energy_above_hull_meV_per_atom": 0, "magnetic_order": "none"}, "notes_on_the_results": {"notes": ["No line or strength counts as a value, since the structure is unstable.", "The Born charges, as means over directions and each element's atoms, are 4.42 for Sc, 4.34 for S and −1.82 for O. A line's dipole needn't follow from the mean Born charges, since their principal values run from −3.77 to −0.86 for O.", "An imaginary frequency means that in r²SCAN the crystal would distort along that vibration. Moving the atoms along the vibration at 34i cm⁻¹ would lower the space group to R-3."]}, "run_times": {"this_property": ["r²SCAN DFPT Γ-point phonons, permittivity and Born charges with their ground state (34 atoms, 25 k-points, further k-points of its own for the field's response): 82 s on 16 vCPUs (AMD EPYC)."]}}